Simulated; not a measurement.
{"formula": "SiC6N4H8F6", "space_group": "Cmmm", "property": "spin–orbit splittings at the band edges", "method": {"name": "r²SCAN with spin–orbit coupling", "program": "dft", "known_error": "In our tests on 11 semiconductors with no atom heavier than tellurium, r²SCAN's split-off energies were typically 5% under the measured ones (in Carrier and Wei, arXiv:cond-mat/0403409), while its gaps are usually too narrow, and its spin splittings have had only one test against measurement (Sakano et al., arXiv:1205.3005)."}, "notes": ["The bands, and so the gap, were made self-consistent with spin–orbit coupling, with no atom moved.", "The crystal has an inversion, which with time reversal keeps every level twofold, so no band's spins are split.", "Coordinates of k are in the reciprocal axes of the conventional cell.", "The remaining notes are on the crystal's structure and ground state.", "In a crystal of molecules, the gap in r²SCAN+rVV10 was typically 35 to 45% narrower than by G₀W₀ in our tests."], "values": {"r²SCAN_gap_without_the_coupling_eV": 3.69, "r²SCAN_gap_with_the_coupling_eV": 3.69, "valence_top_at": "Γ", "conduction_bottom_at": "zone-boundary point k = (0, 0, 0.5)", "valence_spin_splitting_meV": 0, "valence_spin_splitting_coefficient_α_eV_Å": 0, "conduction_spin_splitting_meV": 0, "conduction_spin_splitting_coefficient_α_eV_Å": 0}, "structure": {"cell": {"a": 6.262, "b": 10.718, "c": 6.721}, "sites": [["Si", "2a", 0, 0, 0], ["C", "4j", 0, 0.4326, 0.5], ["C", "8n", 0, 0.3538, 0.3343], ["N", "8n", 0, 0.2366, 0.4003], ["H", "8n", 0, 0.1537, 0.3231], ["H", "8n", 0, 0.3746, 0.1775], ["F", "4g", 0.2673, 0, 0], ["F", "4i", 0, 0.1571, 0], ["F", "4k", 0, 0, 0.2586]], "relaxed_in": "r²SCAN+rVV10", "starting_structure": "a measured one from the Crystallography Open Database"}, "ground_state": {"method": "r²SCAN+rVV10", "program": "dft", "energy_above_hull_meV_per_atom": 196, "magnetic_order": "none"}, "notes_on_the_results": {"notes": ["Without the coupling, neither edge is a threefold level that lies clear of the other bands, so no split-off energy is given."]}, "run_times": {"this_property": ["r²SCAN single point (25 atoms, 48 k-points): 7 s on 4 vCPUs (AMD EPYC).", "r²SCAN single point (25 atoms, 180 k-points): 8 s on 16 vCPUs (AMD EPYC).", "r²SCAN single point with band energies (25 atoms, 48 k-points, bands at 70 k-points): 9 s on 16 vCPUs (AMD EPYC).", "r²SCAN single point with band energies (25 atoms, 48 k-points, bands at 16 k-points): 8 s on 4 vCPUs (AMD EPYC).", "r²SCAN+SOC single point with band energies (25 atoms, 48 k-points, with a search for the band edges over many further k-points): 10 s on 16 vCPUs (AMD EPYC).", "Together these used 8.2 vCPU-minutes."]}}